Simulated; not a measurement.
{"formula": "Y4NbN5", "space_group": "I4", "property": "electric field gradients and quadrupole couplings", "method": {"name": "r²SCAN", "program": "dft", "known_error": "In our tests on 74 crystals, 83 quadrupole couplings of various elements lay typically 10% from the measured ones, and within 25% four times in five, though small ones can be far off."}, "notes": ["The gradients are for atoms at rest. Vzz is the tensor's principal value of largest size. A coupling is the size of eQVzz/h, for the isotope's tabulated quadrupole moment Q (Stone, IAEA, INDC(NDS)-0833, 2021). A site's number counts its element's sites in the structure's order."], "caution": "Some of these results are doubtful; see the notes after them.", "values": {"sites": {"Y": {"Vzz_1e21_V_per_m2": 3.15, "asymmetry": 0.7}, "Nb": {"Vzz_1e21_V_per_m2": 10.4, "asymmetry": 0.0, "Vzz_axis": "along c (towards a neighbouring N)", "isotope": "93Nb", "quadrupole_coupling_size_MHz": 80.2, "highest_NQR_line_MHz": 13.4}, "N1": {"Vzz_1e21_V_per_m2": 2.1, "asymmetry": 0.0, "isotope": "14N", "quadrupole_coupling_size_MHz": 1.04, "highest_NQR_line_MHz": 0.778}, "N2": {"Vzz_1e21_V_per_m2": 1.24, "asymmetry": 0.44, "isotope": "14N", "quadrupole_coupling_size_MHz": 0.614, "highest_NQR_line_MHz": 0.528}}}, "structure": {"cell": {"a": 7.525, "c": 4.827}, "sites": [["Y", "8c", 0.1005, 0.2993, 0], ["Nb", "2a", 0, 0, 0.4708], ["N", "2a", 0, 0, 0.0387], ["N", "8c", 0.0948, 0.2829, 0.4963]], "relaxed_in": "r²SCAN", "starting_structure": "a calculated one from the Alexandria database"}, "ground_state": {"method": "r²SCAN", "program": "dft", "energy_above_hull_meV_per_atom": 73, "magnetic_order": "none"}, "notes_on_the_results": {"notes": ["By Löwdin's projections, Nb's d orbitals hold 3.61 electrons, and dxy + dx²−y² − (dxz + dyz)/2 − dz² is +0.02, with z along the axis of Vzz. These counts move charge from anions to cations, so they compare only between sites with like neighbours, and to about 0.03 electron. A positive imbalance makes Vzz more positive, but uneven p orbitals, which aren't counted, often outweigh it.", "At Y, N1 and N2, a coarser mesh of k-points may change the gradient by up to a quarter, or by 0.04 × 10²¹ V/m² where it is small."]}, "run_times": {"this_property": ["r²SCAN single point with electric field gradients, 2 runs (10 atoms): 13 s (1,296 k-points) and 22 s (2,916 k-points) on 16 vCPUs (AMD EPYC).", "r²SCAN single point (10 atoms, 640 k-points): 31 s on 4 vCPUs (AMD EPYC).", "Together these used 11 vCPU-minutes."]}}